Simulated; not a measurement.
{"formula": "C11H11N3O3", "space_group": "P2_1", "property": "Bader charges", "method": {"name": "r²SCAN+rVV10, with Bader's analysis of the density", "program": "our DFT code", "known_error": "In our tests on over 100 crystals, our DFT code's and VASP's mean charges of an element differed by 0.01 e in the median, and by about 0.3 e at most, in perchlorates, where our DFT code's match a calculation with all the electrons."}, "notes": ["Sites are numbered by element in the order of the structure's list, and are given only where an element's atoms differ by 0.05 e or more.", "A Bader charge is not an oxidation state: in a salt it's usually smaller, and in an alloy it also counts how the atoms share the space.", "Our own script averages the atoms' charges, and gives any maximum of the density on a bond between two like atoms of a non-metal or metalloid to those atoms."], "caution": "The crystal's structure or ground state is in some doubt; see the notes after the results.", "structure": {"cell": {"a": 11.209, "b": 3.712, "c": 13.141, "beta": 112.87}, "sites": [["C", "2a", 0.0858, 0, 0.3661], ["C", "2a", 0.1297, 0.8406, 0.4686], ["C", "2a", 0.1544, 0.7286, 0.9915], ["C", "2a", 0.1739, 0.1074, 0.3188], ["C", "2a", 0.1756, 0.9818, 0.8382], ["C", "2a", 0.2624, 0.7929, 0.5277], ["C", "2a", 0.2861, 0.7802, 0.0578], ["C", "2a", 0.3059, 0.0502, 0.8982], ["C", "2a", 0.3077, 0.0562, 0.3801], ["C", "2a", 0.3515, 0.9055, 0.4838], ["C", "2a", 0.3613, 0.9538, 0.0082], ["H", "2a", -0.0169, 0.0435, 0.3215], ["H", "2a", 0.0284, 0.2802, 0.1758], ["H", "2a", 0.0627, 0.7544, 0.5048], ["H", "2a", 0.0902, 0.6023, 0.0251], ["H", "2a", 0.1287, 0.0525, 0.7519], ["H", "2a", 0.2777, 0.5473, 0.1957], ["H", "2a", 0.3612, 0.1815, 0.8572], ["H", "2a", 0.3752, 0.1365, 0.3435], ["H", "2a", 0.4266, 0.7376, 0.2138], ["H", "2a", 0.4538, 0.8695, 0.5314], ["H", "2a", 0.4623, 1.0123, 0.0573], ["O", "2a", 0.1364, 0.2562, 0.2206], ["O", "2a", 0.2268, 0.486, 0.6648], ["O", "2a", 0.4255, 0.5989, 0.6874], ["N", "2a", 0.1027, 0.827, 0.8857], ["N", "2a", 0.307, 0.6175, 0.6324], ["N", "2a", 0.3372, 0.6585, 0.163]], "relaxed_in": "r²SCAN+rVV10", "starting_structure": "a measured one from the Crystallography Open Database"}, "values": {"mean_charges_e": {"C": 0.23, "H": 0.2, "O": -0.77, "N": -0.79}, "charges_of_unlike_sites_e": {"C1": -0.03, "C2": 0.0, "C3": 0.55, "C4": 0.69, "C5": 0.53, "C6": 0.29, "C7": 0.55, "C8": -0.01, "C9": -0.02, "C10": -0.01, "C11": -0.03, "H1": 0.08, "H2": 0.62, "H3": 0.09, "H4": 0.07, "H5": 0.08, "H6": 0.47, "H7": 0.08, "H8": 0.08, "H9": 0.46, "H10": 0.09, "H11": 0.07, "O1": -1.24, "O2": -0.52, "O3": -0.55, "N1": -1.37, "N2": 0.29, "N3": -1.29}, "mean_basin_volumes_Å3": {"C": 9.8, "H": 5.1, "O": 16.6, "N": 12.6}}, "ground_state": {"method": "r²SCAN+rVV10", "program": "our DFT code", "energy_above_hull_meV_per_atom": 308, "magnetic_order": "none"}, "notes_on_the_results": {"notes": ["The remaining notes are on the crystal's structure and ground state.", "In our tests on crystals of molecules, so narrow a gap in r²SCAN+rVV10 was typically 25 to 40% narrower than HSE06's, which may itself be too narrow."]}, "run_times": {"this_property": ["Our DFT code, r²SCAN+rVV10 single point with Bader charges (56 atoms, 84 k-points): 41 s on 16 vCPUs (Intel Xeon)."]}}